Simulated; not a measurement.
{"formula": "CaMgSe2", "space_group": "R-3m", "property": "lattice thermal conductivity", "of": {"temperature_K": 600}, "method": {"name": "the phonons' Boltzmann equation with three-phonon, four-phonon and isotope scattering, and wave-like tunnelling between branches, on forces from r²SCAN", "program": "The DFT code, phono3py 4.13 and FourPhonon 1.3, with our own scripts for the force constants", "known_error": "In our test of r²SCAN near 300 K on 7 crystals with such strongly damped phonons, it was typically a factor of 1.4 from the measured value, and mostly too low."}, "notes": ["Ca and Mg are ordered here on sites with like surroundings, over which a real sample may mix them at random. The conductivity is the ordered model's. Scattering by disorder is left out, so the disordered alloy's may be several times lower, above all where it mixes unlike masses.", "The conductivity is a mean over directions, for the perfect lattice as it is at 0 K, whether or not that survives to this temperature.", "The force constants were fitted to the forces in 108 randomly displaced supercells, with Born charges found by perturbation theory with r²SCAN.", "The strongest bonds set the cubic forces' share, which says little of a loosely held atom.", "The carriers' medians are weighted by the heat that each mode carries, and that of the free path needn't be the product of the other two. These medians follow whichever modes still carry the heat, so more scattering can raise them.", "Branches are counted from the lowest at each wavevector.", "The phonons' mesh has 3,249 wavevectors, and a listed mode's share of the heat is that of all its equivalent wavevectors together. The modes nearest Γ also stand for the longer waves that the mesh misses, so their shares, and those of the lowest frequencies, depend on the mesh. The four-phonon rates are sampled at random, so the lifetime and share of a mode that is scattered mostly that way can be far off.", "Tunnelling between branches is in the conductivity, and is left out of the shares of the heat and of the medians.", "Wavevectors q are in the reciprocal axes of the conventional cell.", "The remaining notes are on the crystal's structure and ground state.", "The gap in r²SCAN is typically 20 to 30% too narrow, by our tests."], "caution": "Some of these results are doubtful; see the notes after them.", "values": {"conductivity_W_per_m_K": 2.7, "conductivity_by_axis_W_per_m_K": {"a": 2.5, "b": 2.5, "c": 3.0}, "isotopically_pure_conductivity_W_per_m_K": 2.7, "conductivity_in_100_nm_grains_W_per_m_K": 2.3, "conductivity_by_axis_within_one_100_nm_grain_W_per_m_K": {"a": 2.2, "b": 2.2, "c": 2.4}, "frequency_below_which_heat_is_carried_in_100_nm_grains_cm-1": {"50%": 94, "90%": 155}, "percent_of_heat_by_the_lowest_three_branches_in_100_nm_grains": 65, "lattice_thermal_diffusivity_mm2_per_s": 1.5, "isochoric_heat_capacity_MJ_per_m3_K": 1.76, "heat_carriers": {"median_free_path_nm": 6.5, "median_speed_km_per_s": 2.6, "median_lifetime_ps": 2.9, "percent_of_heat_capacity_that_carries_half_the_heat": 4.2}, "frequency_below_which_heat_is_carried_cm-1": {"50%": 84, "90%": 149}, "percent_of_heat_by_frequency_cm-1": {"0 to 25": 7, "25 to 50": 19, "50 to 75": 18, "75 to 100": 17, "100 to 125": 16, "125 to 150": 13, "150 to 175": 2, "175 to 200": 1, "200 to 225": 2, "over 225": 4}, "percent_of_heat_by_branch": {"1": 27, "2": 19, "3": 23, "4": 7, "5": 11, "6": 5, "7 to 12": 8}, "modes_that_carry_the_most_heat": [{"branch": 3, "at": "q = (0, 0, 1/3)", "equivalent_wavevectors": 2, "frequency_cm-1": 29, "speed_km_per_s": 5.2, "lifetime_ps": 53, "percent_of_heat": 3.4}, {"branch": 2, "at": "q = (1/19, 0, 1/3)", "equivalent_wavevectors": 6, "frequency_cm-1": 23, "speed_km_per_s": 2.9, "lifetime_ps": 57, "percent_of_heat": 2.6}, {"branch": 3, "at": "q = (1/19, 0, 0)", "equivalent_wavevectors": 6, "frequency_cm-1": 26, "speed_km_per_s": 5.1, "lifetime_ps": 14, "percent_of_heat": 1.9}, {"branch": 1, "at": "q = (0, 1/19, 1/3)", "equivalent_wavevectors": 6, "frequency_cm-1": 23, "speed_km_per_s": 3.0, "lifetime_ps": 40, "percent_of_heat": 1.9}, {"branch": 1, "at": "q = (1/19, 1/19, 2/3)", "equivalent_wavevectors": 12, "frequency_cm-1": 42, "speed_km_per_s": 2.7, "lifetime_ps": 28, "percent_of_heat": 1.6}, {"branch": 3, "at": "q = (0, 1/19, 1/3)", "equivalent_wavevectors": 6, "frequency_cm-1": 39, "speed_km_per_s": 5.0, "lifetime_ps": 10, "percent_of_heat": 1.4}, {"branch": 2, "at": "q = (2/19, 0, 1/3)", "equivalent_wavevectors": 6, "frequency_cm-1": 34, "speed_km_per_s": 2.7, "lifetime_ps": 42, "percent_of_heat": 1.2}, {"branch": 1, "at": "q = (2/19, 1/19, 1/3)", "equivalent_wavevectors": 12, "frequency_cm-1": 42, "speed_km_per_s": 2.6, "lifetime_ps": 20, "percent_of_heat": 1.1}], "heat_capacity_weighted_anharmonic_linewidth_percent_of_frequency": 5.9, "that_linewidth_without_four_phonon_scattering_percent": 3.3, "cubic_forces_at_classical_thermal_displacements_percent_of_harmonic": 28, "four_phonon_percent_of_heat_carrying_phonons_scattering": 20, "tunnelling_percent_of_conductivity": 9}, "structure": {"cell": {"a": 4.034, "c": 19.771}, "sites": [["Ca", "3a", 0, 0, 0], ["Mg", "3b", 0, 0, 0.5], ["Se", "6c", 0, 0, 0.2433]], "relaxed_in": "r²SCAN", "starting_structure": "a calculated one from the Alexandria database"}, "ground_state": {"method": "r²SCAN", "program": "dft", "energy_above_hull_meV_per_atom": 27, "magnetic_order": "none"}, "notes_on_the_results": {"notes": ["The conductivity would be 31% higher without four-phonon scattering, and unchanged in the relaxation-time approximation.", "Our own correction for the longest sound waves, which phono3py's mesh samples poorly, gives 6% of the conductivity.", "The grains' walls are taken to scatter every phonon. The conductivity in grains includes 0.23 W/(m K) of tunnelling, which was calculated again with the walls' scattering added to the modes' widths. The values by axis within one grain include tunnelling.", "Tunnelling isn't calculated again for the mean values without four-phonon scattering and with one isotope of each element, but is held at 0.23 W/(m K).", "By the fitted force constants, the lowest optical mode at Γ is 116 cm⁻¹, moving the atoms mostly perpendicular to c, with 100% of its kinetic energy on Se; and the lowest mode of the waves that double the cell, at q = (0, 0, 3/2), is 68 cm⁻¹, moving the atoms mostly perpendicular to c, with 73% of its kinetic energy on Se and 27% on Ca. A mode can be low because its atoms are heavy, so these shares needn't show which atom is held most loosely.", "At 600 K its phonons are strongly damped. Heat then also shifts their frequencies, which is left out, and can change the value by a third or more.", "A separate calculation of its harmonic spectrum, by frozen waves, found no imaginary mode at its own wavevectors."]}, "run_times": {"this_property": ["Drawing of randomly displaced supercells: 1 s on 4 vCPUs (Intel Xeon).", "r²SCAN single point, 16 runs: from 8 s (32 atoms, 12 k-points) to 20 s (32 atoms, 24 k-points) on 16 vCPUs, summing to 3.5 min.", "r²SCAN single point, 96 runs: from 6 s (16 atoms, 2×2×2 k-mesh) to 31 s (28 atoms, 12 k-points) on 4 vCPUs (AMD EPYC), summing to 28 min.", "r²SCAN DFPT permittivity and Born charges with their ground state (4 atoms, 108 k-points, further k-points of its own for the field's response): 21 s on 4 vCPUs (AMD EPYC).", "phono3py and FourPhonon, phonon Boltzmann transport with three-phonon scattering and randomly sampled four-phonon processes, after a fit of force constants to given forces (4 atoms, 3,249 three-phonon q-points): 3.0 min on 16 vCPUs (AMD EPYC).", "Together these used 3.6 vCPU-hours."]}}